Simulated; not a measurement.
{"formula": "Zr4NbNi4P4", "space_group": "I4/m", "property": "plasma frequency and Fermi velocity", "method": {"name": "r²SCAN", "program": "The DFT code and BoltzTraP2 26.3.1", "known_error": "In our tests on 28 metals, its plasma frequencies missed the measured ones by 13% in the median and were mostly too high, most of all in the magnets Fe and FeSn, at 1.7 and 2.6 times the measured."}, "notes": ["BoltzTraP2 interpolated the bands from 1142 irreducible k-points. The sums over the Fermi surface are at 300 K, without spin–orbit coupling. The plasma frequency is Drude's, unscreened. All electrons are taken to have one mean free path λ, which isn't calculated. Correlations that make electrons heavier are left out."], "structure": {"cell": {"a": 10.179, "c": 3.636}, "sites": [["Zr", "8h", 0.3011, 0.3717, 0], ["Nb", "2a", 0, 0, 0], ["Ni", "8h", 0.1083, 0.5799, 0], ["P", "8h", 0.0559, 0.2617, 0]], "relaxed_in": "r²SCAN", "starting_structure": "a calculated one, made by putting other elements into a structure from the Materials Project or the Crystallography Open Database and relaxing it with the learned potential PET-OMat"}, "values": {"plasma_frequency_eV": 2.72, "rms_fermi_velocity_1e5_m_per_s": 2.44, "resistivity_times_mean_free_path_1e-16_ohm_m2": 17.8, "lowest_plasma_frequency_eV": 2.48, "highest_plasma_frequency_eV": 3.13, "resistivity_times_mean_free_path_along_best_axis_1e-16_ohm_m2": 14.6, "resistivity_times_mean_free_path_along_worst_axis_1e-16_ohm_m2": 20.1}, "ground_state": {"method": "r²SCAN", "program": "dft", "energy_above_hull_meV_per_atom": 42, "magnetic_order": "none"}, "notes_on_the_results": {"notes": ["The plasma frequency is 2.48 eV in the ab plane and 3.13 along c, with a root mean square of 2.72. On their own k-mesh, these sums have 0.69 states per eV and atom at the Fermi level.", "The resistivity times λ is 20.1 × 10⁻¹⁶ Ω m² in the ab plane and 14.6 along c, with a harmonic mean of 17.8."]}, "run_times": {"this_property": ["r²SCAN single point with band energies, 7 runs (13 atoms, 324 k-points): from 11 s (bands at 56 k-points) to 35 s (bands at 1,142 k-points) on 16 vCPUs (AMD EPYC), summing to 2.6 min.", "BoltzTraP2, band interpolation and Boltzmann transport, 4 runs (13 atoms, 6 bands): from 3 s (56 irreducible k-points) to 8 s (1,142 irreducible k-points) on 4 vCPUs (AMD EPYC), summing to 19 s.", "Together these used 42 vCPU-minutes."]}}